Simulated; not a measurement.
{"title": "A matched pair for the selective deposition of Mo: MoF₆, with no inhibitor, on Mo(110) and on SnO₂", "precursor": "MoF₆ [molybdenum hexafluoride]", "co-reactant": "H₂ [hydrogen]", "series": ["Selective deposition: each precursor, with no inhibitor, on two surfaces. The first is bare Mo(110), and the second is hydroxylated rutile SnO₂(110), with 4.7 terminal OH and 4.7 bridging OH per nm²", "Selective deposition: MoF₆ [molybdenum hexafluoride], with no inhibitor, on two surfaces. The first is bare Mo(110), and the second is each member in turn"], "method": "Plane-wave PAW DFT, on periodic slabs. Learned potentials quenched any glass and proposed the poses and paths, and r²SCAN+rVV10 refined the lowest, so it gives the structures, bond lengths and charges. The other functionals' energies are single points on those structures, with hybrids only where the slab has a gap. A lower pose or path may exist, and only a few sorts of first reaction were searched.", "known_errors": "Such calculations failed our test of whether they predict a measured selectivity. A kinetic rule, which we fixed beforehand, turned their energies into a call of growth on one surface, on the other, or with no selectivity. It was right for 22 of 50 published cases (44%), where always saying “no selectivity” is right for 25. Of the 25 selective cases it got 6 and had 3 backwards, and it called 9 of the other 25 selective. Where all the functionals agreed it was right for 19 of 38. On 24 further cases it got 11, as does that same guess. This tests the slabs, the energies and that rule together, and says nothing of any one energy's accuracy. The simpler comparisons of rates that are given here weren't tested themselves, and neither they nor the methods' agreement should be read as a forecast of whether or where a film grows. Each surface is one small, ideal patch, which is taken to stay as it is. A rate is that of the most reactive site that was found, however scarce, so a face with few such sites can seem as reactive as one with many. Steps, grain boundaries, dirt, later reactions, the precursor's decomposition in the gas and the growth of nuclei are left out, so a ratio of first steps' rates isn't a film's selectivity. This method's transition states missed our check against measurements: r²SCAN+rVV10 put 18 of 19, mostly of small molecules on silicon and metals, lower against the gas than experiments do, and was off by 0.38 eV on average (76% of their mean size, or 3.7 decades in a rate at 250 °C), and rev-vdW-DF2 by 0.30 eV (59%). A second check judged r²SCAN+rVV10's mean errors by pass marks that we fixed beforehand. Its measurements are mostly of small molecules, and its desorptions mostly of weakly bound ones, near 200 K. The 55 free-energy barriers to desorption from metals were 22% off, mostly too high, which passes, but is no better than guessing one value for all (rev-vdW-DF2 was 30% off, mostly too low, and misses). Without Au and Ag r²SCAN+rVV10's error is 32%, which would miss. The 31 on bare oxides and graphite were 18% off, which passes (rev-vdW-DF2 was 29% off, and misses). The 20 prefactors of desorption were 1.5 decades off, mostly too high, which only just passes, but is no better than guessing one value for all. The 16 free-energy barriers to a first reaction on metals were 26% off, mostly too low, which misses (rev-vdW-DF2 was 26% off, mostly too low, and misses). The 14 free-energy barriers to a layer's decomposition on metals were 51% off, mostly too high, which misses, and is no better than guessing one value for all (rev-vdW-DF2 was 50% off, and misses). The worst was four times too high, in a perfect layer that left its fragments no free site, and 3 more layers gave no value. The 10 chances that a precursor reacts at a collision were 4.2 decades off, too high in 8, which misses, and is no better than guessing one value for all (rev-vdW-DF2 was 4.0 decades off, too high in 8, and misses). About half of those references are our estimates from the dose that saturates a face, whereas the calculation is for its best site. The 12 chances that H₂ or CH₄ reacts at a collision with a metal were 1.6 decades off, too high in 12, which passes (rev-vdW-DF2 was 1.0 decades off, too high in 10, and passes). The 43 full layers' densities were 27% off, which misses. On metals the outcome was right for 42 of 43 molecules that react on heating, and 18 of 27 that leave whole, which misses. Another 5 of its slowest cases hadn't ended. No rate was checked for a precursor of Mo, Ru or Hf, on a native oxide, or for any precursor on a layer.", "definitions": "Energies are electronic ones, in eV, with no zero-point term. A binding energy, a top and a reaction energy count from the surface and the molecule apart, and are negative where they lie lower. A reaction's top is its highest saddle, or what stands in for one, and its products may lie higher still. Its barrier is that top above the whole molecule's bound state, as it's given. No barrier was searched between that state and the gas or a path's start, so the desorption barrier is taken as the binding's size. A reaction's values are those of the site where its path was followed, and its product may lie lower at another. A table of the fastest reaction's rates takes each method's own fastest at each temperature. Where an earlier saddle is given, though, it does lie between the gas and the bound state, and the top is the highest after it. A star marks what is bound to the surface, and ·H a molecule or ligand that has taken up a hydrogen.", "rates": {"about": "Rates are by transition-state theory, from each named method's energies on r²SCAN+rVV10's structures, with a value for each temperature. The spread is the range of the methods' logarithms. rev-vdW-DF2 and optB88-vdW are close kin, so their agreement shows little. Gases are ideal, with their translation, rigid rotation, symmetry number and spin. Calculated vibrations are r²SCAN+rVV10's harmonic ones, of the whole molecule and of the surface's light atoms that it engages. A small imaginary one counts as real, and any under 50 cm⁻¹ is raised to that. Estimated vibrations come from a rule of ours, which turns a gas's rigid motions into soft vibrations and is fitted to calculated ones, so their prefactors are only typical ones. On 919 calculated states, most of them outside that fit, it misses the free energy's thermal part by 12% on average (about 13-fold in a rate at 280 °C), and by far more with bulky ligands, so it's shifted to match a like calculated state where there is one. Every site is taken to cover 0.2 nm², to match the calculated one, to ignore its neighbours and to trap each molecule that strikes it while it's empty. Desorption follows from that by detailed balance. Where an earlier saddle lies between the gas and the bound molecule, desorption has to cross that too. “At once” marks a constant over kT/h, about 10¹³ s⁻¹, where this theory fails and no spread is given. A reaction's rate is how fast an unreacted site is converted for good, if that were its only reaction. A product can fall back until its by-product leaves, or until a further step uses it up, which is assumed to take a second. Only the time that a site spends unreacted is counted, so a rate can exceed that step's. A reaction with no barrier, whose product lies below the bound molecule, is taken straight from the gas, with no wait as that molecule, so its rate is an upper limit. An H atom that splits off an arriving molecule on a metal is assumed not to return. The rate includes the wait for a molecule, so it can't exceed the collisions, and methods that all reach that limit may still differ on the barrier. Tunnelling, other conformers and a weakly bound molecule's free gliding are left out, so the spread isn't the whole error. These are single steps on an ideal face, and not rates of growth.", "celsius": [250, 400, 550], "pressures_Pa": {"precursor": 10, "co-reactant": 100}}, "surfaces": {"Mo(110)": {"is": "bare Mo(110)", "work_function_eV": {"r²SCAN+rVV10": 4.74}}, "SnO₂": {"is": "hydroxylated rutile SnO₂(110), with 4.7 terminal OH and 4.7 bridging OH per nm²", "note": "Binding on this face changes with the number of layers. On the bare slab, split water is bound about 0.1 eV (6%) more weakly than with five or six.", "slab's_band_edges_from_the_vacuum_eV": {"r²SCAN+rVV10": {"highest_filled": -7.49, "lowest_empty": -5.2}, "HSE06-D3(BJ)": {"highest_filled": -8.39, "lowest_empty": -5.0}}}}, "precursor_on_the_clean_surfaces": {"Mo(110)": {"cell": "1.12 nm², 64 atoms before the gas, 3×3 k-points and 570 eV", "whole_molecule": {"held_by": "4 bonds between its F and the face's Mo and 2 bonds between its Mo and the face's Mo", "shortest_distances_Å": {"its F to the face's Mo": 2.07, "its Mo to the face's Mo": 3.21}, "its_most_stretched_bond": "Mo–F, by 13%", "bader_charge_of_the_bound_molecule_e": -1.64, "binding_energy_eV": {"r²SCAN+rVV10": -3.39, "rev-vdW-DF2": -2.59, "optB88-vdW": -2.79, "spread": "0.80 eV (24%)"}, "vibrations": "calculated", "desorption": {"log10_prefactor_per_second_at_400_C": 15.7, "log10_rate_constant_per_second": {"r²SCAN+rVV10": [-15.9, -8.8, -4.3], "rev-vdW-DF2": [-8.1, -2.8, 0.6], "optB88-vdW": [-10.0, -4.3, -0.7], "spread": [7.8, 6.0, 4.9]}}}, "fastest_reaction_by_r²SCAN+rVV10_at_400_C": {"equation": "MoF₆ → MoF₄* + F* + F*", "doubts": ["Some of these results are doubtful; see the notes after them."], "sort": "a reaction in which its Mo–F bond parts", "bader_charge_of_the_gas's_atoms_at_its_end_e": -3.02, "reaction_energy_eV": {"r²SCAN+rVV10": -6.16, "rev-vdW-DF2": -5.26, "optB88-vdW": -5.4, "spread": "0.90 eV (15%)"}, "vibrations": "calculated", "notes_on_the_results": {"doubts": ["No barrier was found on the path to its product, so its rate is an upper limit.", "Its reaction energy is that of a lower form of the product, to which no way was calculated."]}}, "other_reactions": [{"equation": "MoF₆ → MoF₄* + F* + F*, in which further bonds part too", "doubts": ["Some of these results are doubtful; see the notes after them."], "r²SCAN+rVV10": {"top_eV": -3.38, "reaction_energy_eV": -6.08}, "notes_on_the_results": {"doubts": ["Bonds other than its own changed too, and the energies include that.", "Its reaction energy is that of a lower form of the product, to which no way was calculated."]}}]}, "SnO₂": {"cell": "1.29 nm², 180 atoms before the gas, 1×1 k-points and 570 eV", "doubts": ["Some of these results are doubtful; see the notes after them."], "whole_molecule": {"held_by": "1 bond between its Mo and the face's O and 5 hydrogen bonds between its F and the face's H", "shortest_distances_Å": {"its Mo to the face's O": 1.78, "its F to the face's H": 1.38}, "its_most_stretched_bond": "Mo–F, by 9%", "bader_charge_of_the_bound_molecule_e": -0.59, "binding_energy_eV": {"r²SCAN+rVV10": -1.28, "rev-vdW-DF2": -0.85, "optB88-vdW": -1.02, "HSE06-D3(BJ)": -1.28, "ωB97M-V": -1.29, "spread": "0.44 eV (34%)"}, "vibrations": "calculated"}, "fastest_reaction_by_r²SCAN+rVV10_at_400_C": {"equation": "O–H* + MoF₆ → O–MoF₅* + HF", "doubts": ["Some of these results are doubtful; see the notes after them."], "sort": "exchange of its F with the face's O–H", "lengths_at_its_top_Å": {"O–H, parting": 1.43, "H–F, forming": 1.01, "Mo–O, forming": 1.75}, "barrier_eV": {"r²SCAN+rVV10": 0.37, "rev-vdW-DF2": 0.24, "optB88-vdW": 0.24, "HSE06-D3(BJ)": 0.2, "ωB97M-V": 0.33, "spread": "0.17 eV (46%)"}, "top_eV": {"r²SCAN+rVV10": -0.91, "rev-vdW-DF2": -0.61, "optB88-vdW": -0.78, "HSE06-D3(BJ)": -1.08, "ωB97M-V": -0.96, "spread": "0.47 eV (52%)"}, "reaction_energy_with_the_by_product_in_the_gas_eV": {"r²SCAN+rVV10": -0.23, "rev-vdW-DF2": -0.19, "optB88-vdW": -0.31, "HSE06-D3(BJ)": -0.57, "ωB97M-V": -0.38, "spread": "0.38 eV (165%)"}, "the_same_with_the_product_settled_to_a_lower_form_which_the_rates_do_not_use_eV": {"r²SCAN+rVV10": -0.56, "rev-vdW-DF2": -0.4, "optB88-vdW": -0.54, "HSE06-D3(BJ)": -0.84, "ωB97M-V": -0.71, "spread": "0.44 eV (79%)"}, "desorption_barrier_of_the_by_product_eV": {"r²SCAN+rVV10": 0.77, "rev-vdW-DF2": 0.6, "optB88-vdW": 0.64, "HSE06-D3(BJ)": 0.67, "ωB97M-V": 0.72, "spread": "0.17 eV (22%)"}, "vibrations": "calculated", "log10_prefactor_per_second_at_400_C": 13.5, "notes_on_the_results": {"doubts": ["Its path starts from a form in which a proton has moved. The one way there that DFT traced has a saddle above the rest of its path, at about -0.52 eV in r²SCAN+rVV10. The bound molecule lies behind that too, so it counts in the rate from the gas, but not in the barrier from there. Another way might be lower."]}}, "notes_on_the_results": {"doubts": ["One of the face's protons moved to, or well towards, another atom under the bound molecule. The binding includes that, and no barrier to it was searched for."]}}}, "co_reactant_on_the_clean_surface": {"Mo(110)": {"cell": "1.12 nm², 64 atoms before the gas, 3×3 k-points and 510 eV", "whole_molecule": {"held_by": "2 bonds between its H and the face's Mo", "shortest_distances_Å": {"its H to the face's Mo": 1.88}, "its_most_stretched_bond": "H–H, by 17%", "bader_charge_of_the_bound_molecule_e": -0.17, "binding_energy_eV": {"r²SCAN+rVV10": -0.5, "rev-vdW-DF2": -0.4, "optB88-vdW": -0.35, "spread": "0.15 eV (30%)"}, "vibrations": "calculated", "desorption": {"log10_prefactor_per_second_at_400_C": 14.4, "log10_rate_constant_per_second": {"r²SCAN+rVV10": [10.2, 11.2, 11.7], "rev-vdW-DF2": [11.1, 11.9, 12.3], "optB88-vdW": [11.6, 12.3, 12.6], "spread": [1.4, 1.1, 0.9]}}}, "fastest_reaction_by_r²SCAN+rVV10_at_400_C": {"equation": "H₂ → H* + H*", "doubts": ["Some of these results are doubtful; see the notes after them."], "sort": "scission of its H–H bond", "lengths_at_its_top_Å": {"H–H, parting": 1.06}, "bader_charge_of_the_gas's_atoms_at_its_end_e": -0.98, "barrier_eV": {"r²SCAN+rVV10": 0.05, "rev-vdW-DF2": 0.07, "optB88-vdW": 0.08, "spread": "0.03 eV"}, "top_eV": {"r²SCAN+rVV10": -0.45, "rev-vdW-DF2": -0.34, "optB88-vdW": -0.27, "spread": "0.18 eV (40%)"}, "reaction_energy_eV": {"r²SCAN+rVV10": -1.62, "rev-vdW-DF2": -1.41, "optB88-vdW": -1.33, "spread": "0.29 eV (18%)"}, "vibrations": "calculated", "log10_prefactor_per_second_at_400_C": 13.0, "notes_on_the_results": {"doubts": ["By r²SCAN+rVV10 at 400 °C its H could return within a second, so its rate holds only if that H is carried off."]}}, "log10_rate_of_the_fastest_reaction_per_site_per_second": {"r²SCAN+rVV10": [6.2, 6.2, 6.1], "rev-vdW-DF2": [6.2, 6.1, 6.0], "optB88-vdW": [6.2, 6.0, 5.9], "spread": [0.0, 0.2, 0.2]}}}, "comparison": {"about": "These are calculated steps on ideal slabs, and no forecast of whether or where a film grows, even where the methods agree. A rule that we built on such steps called 22 of 50 published cases of selective deposition rightly (44%), where always saying “no selectivity” gets 25. What follows comes from the same states as the rates above. The precursor's uptake is how often an empty site gains it for at least a second. Where the bound molecule stays that long, every collision is assumed to count, less any that a calculated saddle before that state turns back. Otherwise it's the collisions times the chance of its likeliest reaction that leaves its central atom there. It has a range where a product can fall back or carry that atom off, or where the whole molecule, if it ignored its neighbours, would fill most sites but leaves within a second, as the further step that uses that state up takes a second or no time. Where r²SCAN+rVV10 has a by-product leave within that second, its calculated exit is the further step, and gives no range.", "log10_of_the_precursor's_uptake_on_Mo(110)_over_that_on_SnO₂": {"r²SCAN+rVV10": [0.2, 0.9, 1.5], "rev-vdW-DF2": [3.8, 4.0, 4.1], "optB88-vdW": [2.4, 2.9, 3.2], "spread": [3.6, 3.1, 2.6]}, "at_400_C": "By r²SCAN+rVV10, on Mo(110) the precursor binds by 3.4 eV and stays, and is assumed to be taken up at every collision, which is an upper limit, as any barrier on its way in is left out. On SnO₂ the precursor is taken up by reacting (O–H* + MoF₆ → O–MoF₅* + HF), at about 10^3 s⁻¹. Its calculated uptake is within tenfold on the two by r²SCAN+rVV10, but at least tenfold faster on Mo(110) by rev-vdW-DF2 and optB88-vdW. It's over 1 s⁻¹ on both by all 3 methods."}, "run_times": {"about": "Measured hours of all the calculations that this pair draws on, most of which other records share. A card is a GPU.", "programs": ["dft", "dft", "PET-MAD-S 1.6.0", "simple-dftd3 1.7"], "r²SCAN+rVV10": {"core_hours": 1092.47}, "rev-vdW-DF2": {"core_hours": 44.98}, "optB88-vdW": {"core_hours": 58.69}, "HSE06-D3(BJ)": {"core_hours": 30.46}, "ωB97M-V": {"core_hours": 75.79}, "searches, and other runs": {"core_hours": 109.45, "card_hours": 0.06}}}